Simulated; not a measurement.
{"formula": "Eu2Co(SO4)2(TeO3)2", "space_group": "P-1", "property": "magnetic moments under pressure", "method": {"name": "r²SCAN+U (U = 2.3 eV on Co), from cells of slightly less and more volume with the shape and atoms relaxed, at 0 K", "program": "dft", "known_error": "In our tests of r²SCAN on three strongly magnetic metals, the net moment's fall with pressure was within 12% of the measured one in two of them, but three times too small in YFe₂, and in 29 crystals whose d ln m/d ln V was 1 or more, another meta-GGA found no magnetic order in half, and typically differed by a factor of two in the rest."}, "notes": ["The values leave out spin–orbit coupling.", "The remaining notes are on the crystal's structure and ground state.", "r²SCAN can make the volume of a compound of divalent Eu 5% too small. It also binds trivalent Eu too weakly, by about 0.6 eV for each Eu atom beyond its usual error, in our test against measurement.", "r²SCAN+U can choose the wrong magnetic order, or give one to a crystal that really has none."], "caution": "The crystal's structure or ground state is in some doubt; see the notes after the results.", "structure": {"cell": {"a": 5.275, "b": 7.947, "c": 8.207, "alpha": 63.31, "beta": 73.28, "gamma": 85.29}, "sites": [["Eu", "2i", 0.0793, 0.252, 0.5137], ["Co", "1a", 0, 0, 0], ["Te", "2i", 0.4872, 0.7291, 0.1559], ["S", "2i", 0.2385, 0.7524, 0.755], ["O", "2i", 0.1105, 0.5913, 0.7593], ["O", "2i", 0.1215, 0.7723, 0.9308], ["O", "2i", 0.1887, 0.9217, 0.5884], ["O", "2i", 0.251, 0.9242, 0.1588], ["O", "2i", 0.2633, 0.5635, 0.3922], ["O", "2i", 0.2746, 0.183, 0.7624], ["O", "2i", 0.4753, 0.2718, 0.2702]], "relaxed_in": "r²SCAN+U (U = 2.3 eV on Co)", "starting_structure": "a calculated one from the Materials Project"}, "values": {"log_moment_slope_with_log_volume": 0.04, "hydrostatic_bulk_modulus_GPa": 41.6}, "ground_state": {"method": "r²SCAN+U", "program": "dft", "energy_above_hull_meV_per_atom": 0, "magnetic_order": "ferromagnetic", "kind_of_order_is_decided_in_this_method": false}, "notes_on_the_results": {"notes": ["With 2% less and more volume (steps of 0.02 in ln V), and the shape and atoms relaxed, in the same magnetic order, the pressure changes by +0.95 and −0.72 GPa, which is a bulk modulus of 41.6 GPa. Each 1% of volume changes a by 0.36%, b by 0.20% and c by 0.25%, and the angles too.", "The integral of the spin density's size, which is 0.74 μB per atom, changes by −0.07% when squeezed and by +0.09% when stretched, so d ln m/d ln V is 0.04. The net moment doesn't change.", "The remaining notes are on the crystal's structure and ground state.", "Its Eu has a moment of about 6 μB, which marks it as trivalent, or nearly so. The real trivalent ion has no moment in its ground state, since its orbital moment, which is left out here, cancels its spin. r²SCAN+U also puts its one empty majority-spin 4f level at or just above the Fermi level, which closes any real gap or makes it far too narrow.", "The magnetic order is undecided, since the lowest states are too close to rank with confidence.", "The ground state's Fermi level lies about 0.2 eV below a gap of about 2.9 eV, with 2 holes between them for every 21 atoms. r²SCAN puts europium's filled 4f states too high, which often closes a gap, and then makes its magnetic order unreliable. In that functional the crystal's electrons nearly fill whole bands, so the real one may well be a semiconductor."]}, "run_times": {"this_property": ["r²SCAN+U relaxation in a fixed cell, 11 runs (21 atoms, 360 k-points, spin-polarised): from 3.9 min (7 steps) to 12 min (6 steps) on 16 vCPUs, summing to 83 min."]}}